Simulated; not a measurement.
{"material": "amorphous B₀.₈Hf₀.₂O₁.₃₇N₀.₁₅ on monolayer WSe₂", "family": "amorphous insulators on monolayer channels", "design": {"channel": "WSe2", "host": "B", "guest": "Hf", "share": 0.2, "nitrogen": 0.1}, "what": "one periodic stack of amorphous B₀.₈Hf₀.₂O₁.₃₇N₀.₁₅ and monolayer WSe₂, with two interfaces", "formula": "Hf12W12B48H8N10O85Se24", "method": "A stack is periodic, with one perfect trigonal prismatic sheet of 12 formula units between the two faces of a film of the insulator. The film was melted and quenched alone by the learned potential PET-MAD, with every mass set to 25 u, and four hydrogens on each face, which extra anions balance (two H₂O in an oxide). Restraints kept it within 21 Å, the anions apart, and each hydrogen on an anion near its face. That potential, with D3's dispersion, laid the sheet on the film and set the stack's height. Then r²SCAN+rVV10 relaxed its atoms for up to about eight steps at Γ, and r²SCAN at one other k-point lined up the sheet and the film's middle by the potentials at their atoms. The insulator's edges are medians over 6 cells of the glass alone, which PET-MAD quenched and r²SCAN relaxed. They are from PBE0 with 1/ε∞ of exact exchange, in one snapshot of PET-MAD's zero-point and 300 K vibrations. The sheet is cut from the 2H crystal, as r²SCAN+rVV10 relaxes that. Its edges are the free sheet's in HSE06, each moved as spin–orbit coupling moves r²SCAN's. The code is our DFT code, but for the crystal, the spin–orbit shifts and the glass's ε∞, which are VASP's.", "check_against_measurements": {"summary": "This method failed its check, against 20 barriers for holes by photoemission on MoS₂ and WS₂ of one or more layers. A change of insulator was 1.31 eV off (root mean square), where 0.5 was allowed and predicting no change gives 1.28. The values were 1.0 eV off, and the worst, one each of TiO₂ and ZnO, 2.5 eV. Three changes of channel on silica were 0.95 eV off, against 0.57. Six conduction edges by internal photoemission were from 0.4 eV too low to 1.4 eV too high. These figures are from before hydrogen was tethered to the anions in the melt. The channel's gap, which the barrier for electrons subtracts, is unchecked, as are the density, the permittivity and the bonds.", "properties": {}}, "caveats": ["The barriers rest on the dipoles of the film's faces, which the potential and the assumed amount of hydrogen set, and the standard errors leave that out. The potential feels no long-range field, and nothing keeps a film unpolarised. So a stack's barriers are for the film's middle, between faces whose own can differ by 2 eV. An insulator that is grown on a sheet may meet it quite differently, and its screening of the sheet's gap isn't included.", "A stack has a gap if r²SCAN gives it over 0.3 eV at its one k-point. The others are averaged in, and the mean is unsound if they are the majority.", "By our own rule, a cell is partly crystallised if its cations' strongest Bragg peak is over half a perfect crystal's. Glassy ones have 0.15 to 0.4 of it, and some lie between.", "The hybrid's gaps of these glasses can miss those of real films by about 2 eV either way. Silica's is 9.9 eV against a measured 8.9 (Afanas'ev and Stesmans, 2000).", "The quick quench leaves defects in some films, such as molecules of water, or silicon with under four anions."], "this_stack": {"electron_barrier_ev": 1.708, "hole_barrier_ev": 4.525, "r2scan_gap_at_one_k_point_ev": 2.225}, "mean_of_all_stacks": {"electron_barrier_ev": 2.152, "hole_barrier_ev": 4.079, "percent_with_a_gap": 100.0}, "partly_crystallised": false, "strongest_bragg_peak_of_the_cations": 0.149, "closest_pair_across_without_hydrogen": {"atoms": "Se–B", "angstrom": 2.93}, "hydrogens_on_no_anion": 0, "oxygens_with_two_or_more_hydrogens": 1, "quench_ps": 13.8, "structure_from_learned_potential": {"lattice_angstrom": [[11.424, 0.0, 0.0], [-5.712, 9.894, 0.0], [0.0, 0.0, 27.37]], "sites_fractional": [["W", 0.1617, 0.6632, 0.0567], ["Se", 0.8273, 0.329, 0.9959], ["Se", 0.8277, 0.3305, 0.1181], ["W", 0.3281, 0.9961, 0.0579], ["Se", 0.9941, 0.663, 0.996], ["Se", 0.9938, 0.662, 0.1162], ["W", 0.1603, 0.1626, 0.0581], ["Se", 0.8265, 0.8286, 0.9971], ["Se", 0.8273, 0.8289, 0.1187], ["W", 0.3271, 0.4963, 0.0577], ["Se", 0.994, 0.1617, 0.9969], ["Se", 0.9935, 0.1632, 0.1186], ["W", 0.4941, 0.8297, 0.0577], ["Se", 0.1604, 0.4953, 0.9963], ["Se", 0.1597, 0.4964, 0.1178], ["W", 0.4937, 0.3291, 0.0577], ["Se", 0.1613, 0.9965, 0.9977], ["Se", 0.1604, 0.9955, 0.1186], ["W", 0.6603, 0.6628, 0.0577], ["Se", 0.3267, 0.3288, 0.9974], ["Se", 0.3274, 0.33, 0.1187], ["W", 0.8271, 0.9956, 0.0579], ["Se", 0.4939, 0.6629, 0.9969], ["Se", 0.4938, 0.663, 0.1185], ["W", 0.6614, 0.1631, 0.0575], ["Se", 0.3285, 0.8307, 0.9964], ["Se", 0.3267, 0.8285, 0.1183], ["W", 0.8267, 0.4949, 0.0565], ["Se", 0.4945, 0.1628, 0.9969], ["Se", 0.4946, 0.1631, 0.1185], ["W", 0.9936, 0.8297, 0.0574], ["Se", 0.6594, 0.4958, 0.9966], ["Se", 0.6612, 0.496, 0.1179], ["W", 0.993, 0.3288, 0.0572], ["Se", 0.6614, 0.9962, 0.9968], ["Se", 0.6607, 0.9962, 0.1186], ["O", 0.9037, 0.4014, 0.5304], ["B", 0.841, 0.0972, 0.4807], ["B", 0.1547, 0.7445, 0.657], ["N", 0.8739, 0.7586, 0.3992], ["N", 0.8712, 0.2886, 0.3676], ["B", 0.5181, 0.6711, 0.361], ["O", 0.0883, 0.667, 0.4313], ["O", 0.8023, 0.9558, 0.6823], ["Hf", 0.9857, 0.6094, 0.4951], ["O", 0.4785, 0.8786, 0.7263], ["O", 0.1018, 0.1783, 0.5495], ["O", 0.9943, 0.7951, 0.2275], ["O", 0.8965, 0.2317, 0.4691], ["O", 0.3965, 0.6367, 0.7366], ["O", 0.4783, 0.4665, 0.5325], ["O", 0.264, 0.3579, 0.8763], ["B", 0.3822, 0.7533, 0.74], ["B", 0.5089, 0.6156, 0.7278], ["B", 0.0595, 0.0455, 0.6374], ["O", 0.4122, 0.2502, 0.5711], ["O", 0.1398, 0.1987, 0.8145], ["O", 0.5398, 0.9871, 0.3135], ["O", 0.4725, 0.1358, 0.2527], ["O", 0.0659, 0.004, 0.6838], ["O", 0.651, 0.2252, 0.672], ["O", 0.2825, 0.0884, 0.3223], ["B", 0.6316, 0.5806, 0.3092], ["O", 0.5645, 0.989, 0.6129], ["B", 0.7599, 0.2303, 0.6463], ["O", 0.9456, 0.0812, 0.3348], ["B", 0.0626, 0.8184, 0.7687], ["B", 0.6541, 0.3156, 0.7082], ["O", 0.2514, 0.8527, 0.2543], ["O", 0.7217, 0.5085, 0.8255], ["B", 0.1097, 0.9156, 0.693], ["O", 0.3246, 0.2772, 0.2681], ["O", 0.7023, 0.2426, 0.485], ["O", 0.6474, 0.2878, 0.3512], ["O", 0.6636, 0.8735, 0.5743], ["B", 0.2173, 0.1508, 0.4308], ["Hf", 0.9325, 0.8911, 0.4538], ["O", 0.0927, 0.8204, 0.6599], ["B", 0.9762, 0.6686, 0.2227], ["B", 0.2706, 0.3491, 0.2923], ["B", 0.282, 0.4215, 0.6369], ["O", 0.7824, 0.7163, 0.5997], ["O", 0.8603, 0.6451, 0.5324], ["O", 0.7711, 0.7869, 0.8557], ["B", 0.8657, 0.0762, 0.6585], ["O", 0.5358, 0.5979, 0.6814], ["Hf", 0.3574, 0.9654, 0.3099], ["O", 0.5735, 0.3693, 0.701], ["O", 0.9016, 0.4422, 0.4497], ["O", 0.4743, 0.572, 0.395], ["O", 0.0791, 0.64, 0.2248], ["Hf", 0.4357, 0.2715, 0.6468], ["O", 0.0752, 0.0936, 0.4314], ["B", 0.1571, 0.0983, 0.5582], ["B", 0.7661, 0.9144, 0.5407], ["O", 0.9488, 0.1521, 0.7681], ["O", 0.1322, 0.3766, 0.7708], ["B", 0.7518, 0.5219, 0.2524], ["B", 0.0763, 0.2474, 0.7854], ["N", 0.4812, 0.7761, 0.3597], ["O", 0.2035, 0.1278, 0.8855], ["O", 0.2686, 0.457, 0.2761], ["O", 0.0765, 0.6073, 0.6689], ["O", 0.3242, 0.4746, 0.5912], ["O", 0.9941, 0.2945, 0.5774], ["O", 0.8487, 0.557, 0.2183], ["B", 0.8207, 0.7309, 0.5511], ["N", 0.2971, 0.8379, 0.368], ["B", 0.6055, 0.2517, 0.5106], ["B", 0.5352, 0.3942, 0.5569], ["O", 0.357, 0.8977, 0.4802], ["O", 0.8332, 0.0167, 0.442], ["B", 0.203, 0.7193, 0.2461], ["Hf", 0.7013, 0.5984, 0.6544], ["B", 0.9477, 0.5428, 0.6898], ["O", 0.2275, 0.2737, 0.3358], ["O", 0.2845, 0.7957, 0.6451], ["O", 0.8883, 0.4402, 0.8127], ["O", 0.2953, 0.2868, 0.4381], ["B", 0.3763, 0.4867, 0.5455], ["N", 0.9784, 0.1059, 0.6267], ["Hf", 0.0439, 0.5063, 0.385], ["O", 0.8137, 0.0503, 0.5269], ["B", 0.4582, 0.9904, 0.5077], ["O", 0.5783, 0.6156, 0.7675], ["B", 0.3469, 0.7442, 0.3761], ["B", 0.7576, 0.2826, 0.3593], ["Hf", 0.9629, 0.1802, 0.3956], ["B", 0.373, 0.1467, 0.5364], ["N", 0.3127, 0.5291, 0.5065], ["N", 0.8247, 0.8397, 0.5219], ["O", 0.2385, 0.0818, 0.5254], ["B", 0.9, 0.3326, 0.5718], ["O", 0.8013, 0.3083, 0.6056], ["O", 0.8772, 0.0239, 0.8414], ["B", 0.5896, 0.9388, 0.5715], ["O", 0.1643, 0.9066, 0.8792], ["Hf", 0.2228, 0.876, 0.4328], ["B", 0.8127, 0.8763, 0.716], ["O", 0.2635, 0.064, 0.423], ["O", 0.1123, 0.5088, 0.3171], ["O", 0.1398, 0.0365, 0.6025], ["Hf", 0.3073, 0.4648, 0.4311], ["O", 0.2942, 0.3152, 0.6543], ["Hf", 0.1714, 0.5206, 0.7252], ["B", 0.2775, 0.1973, 0.3114], ["B", 0.6475, 0.3845, 0.3201], ["O", 0.8158, 0.161, 0.6648], ["B", 0.0199, 0.1921, 0.5838], ["O", 0.7976, 0.7524, 0.7101], ["O", 0.2159, 0.4678, 0.6645], ["Hf", 0.4463, 0.9616, 0.6673], ["B", 0.8722, 0.9131, 0.8652], ["O", 0.1121, 0.3726, 0.4092], ["B", 0.5769, 0.9048, 0.3365], ["O", 0.5409, 0.9476, 0.5274], ["B", 0.8815, 0.0318, 0.7921], ["N", 0.853, 0.4902, 0.8973], ["B", 0.2125, 0.5384, 0.2856], ["N", 0.4764, 0.1249, 0.5177], ["O", 0.1544, 0.9128, 0.7404], ["B", 0.202, 0.229, 0.8592], ["O", 0.8387, 0.5433, 0.6761], ["O", 0.7, 0.3954, 0.2742], ["O", 0.2678, 0.6179, 0.3983], ["O", 0.3747, 0.0849, 0.6681], ["O", 0.5836, 0.4404, 0.6073], ["O", 0.811, 0.9546, 0.2659], ["O", 0.5974, 0.463, 0.3355], ["B", 0.845, 0.3262, 0.4817], ["O", 0.0596, 0.833, 0.4792], ["Hf", 0.7665, 0.6964, 0.794], ["B", 0.8516, 0.41, 0.7664], ["O", 0.9109, 0.5776, 0.3559], ["O", 0.6226, 0.3719, 0.527], ["O", 0.2742, 0.6572, 0.2593], ["O", 0.7114, 0.9484, 0.3419], ["O", 0.7091, 0.6076, 0.2677], ["B", 0.1144, 0.9912, 0.886], ["O", 0.1583, 0.6275, 0.5293], ["B", 0.8909, 0.6669, 0.3769], ["O", 0.7228, 0.3329, 0.7506], ["N", 0.958, 0.7269, 0.7908], ["B", 0.8261, 0.4781, 0.8491], ["O", 0.8234, 0.9099, 0.7662], ["O", 0.5942, 0.6696, 0.3221], ["O", 0.978, 0.9386, 0.895], ["O", 0.955, 0.4655, 0.7292], ["B", 0.8246, 0.9959, 0.3133], ["B", 0.2354, 0.5814, 0.5194], ["O", 0.2505, 0.7125, 0.7493], ["H", 0.5696, 0.1844, 0.2498], ["H", 0.8963, 0.9796, 0.2508], ["H", 0.4409, 0.1992, 0.2467], ["H", 0.0893, 0.8573, 0.2338], ["H", 0.6332, 0.4533, 0.8396], ["H", 0.8006, 0.5255, 0.9163], ["H", 0.0933, 0.813, 0.8784], ["H", 0.2964, 0.3635, 0.9094]]}, "structure_after_r2scan": {"lattice_angstrom": [[11.424, 0.0, 0.0], [-5.712, 9.894, 0.0], [0.0, 0.0, 27.37]], "sites_fractional": [["W", 0.1708, 0.7013, 0.0589], ["Se", 0.8366, 0.367, 0.9978], ["Se", 0.8372, 0.3687, 0.1206], ["W", 0.3365, 0.0342, 0.0596], ["Se", 0.0038, 0.702, 0.998], ["Se", 0.0034, 0.7015, 0.1185], ["W", 0.1698, 0.2013, 0.0596], ["Se", 0.8352, 0.8678, 0.9985], ["Se", 0.8364, 0.8675, 0.1207], ["W", 0.336, 0.5349, 0.0594], ["Se", 0.0029, 0.2006, 0.9984], ["Se", 0.0032, 0.2015, 0.1205], ["W", 0.5032, 0.868, 0.0596], ["Se", 0.1692, 0.534, 0.9978], ["Se", 0.1696, 0.5348, 0.1204], ["W", 0.5032, 0.3681, 0.0594], ["Se", 0.1704, 0.0351, 0.9987], ["Se", 0.1695, 0.0343, 0.1206], ["W", 0.6695, 0.7012, 0.0595], ["Se", 0.3364, 0.368, 0.9987], ["Se", 0.3366, 0.3685, 0.1205], ["W", 0.8363, 0.0343, 0.0597], ["Se", 0.5031, 0.7016, 0.9985], ["Se", 0.5028, 0.7009, 0.1206], ["W", 0.6709, 0.2019, 0.0596], ["Se", 0.3375, 0.8685, 0.9982], ["Se", 0.3361, 0.8672, 0.1205], ["W", 0.8362, 0.5333, 0.0588], ["Se", 0.5036, 0.2011, 0.9986], ["Se", 0.5033, 0.2016, 0.1205], ["W", 0.0028, 0.8687, 0.059], ["Se", 0.6694, 0.5347, 0.9982], ["Se", 0.6702, 0.5343, 0.1202], ["W", 0.0028, 0.368, 0.0593], ["Se", 0.6701, 0.0349, 0.9986], ["Se", 0.6699, 0.0346, 0.1208], ["O", 0.8834, 0.3796, 0.5295], ["B", 0.8317, 0.0801, 0.4825], ["B", 0.155, 0.7475, 0.6586], ["N", 0.8576, 0.7369, 0.4018], ["N", 0.8598, 0.2708, 0.3645], ["B", 0.5237, 0.6717, 0.3649], ["O", 0.0825, 0.6443, 0.4307], ["O", 0.7975, 0.9403, 0.6814], ["Hf", 0.9691, 0.5866, 0.4932], ["O", 0.4725, 0.8754, 0.728], ["O", 0.0899, 0.1625, 0.5494], ["O", 0.0049, 0.8237, 0.2333], ["O", 0.8813, 0.2129, 0.4688], ["O", 0.3924, 0.6326, 0.7341], ["O", 0.4664, 0.4484, 0.5287], ["O", 0.246, 0.3229, 0.8722], ["B", 0.3766, 0.7482, 0.74], ["B", 0.5021, 0.6065, 0.7262], ["B", 0.0631, 0.0484, 0.6407], ["O", 0.3973, 0.2335, 0.5689], ["O", 0.1624, 0.1913, 0.8015], ["O", 0.5492, 0.0008, 0.3271], ["O", 0.4877, 0.147, 0.2594], ["O", 0.0723, 0.0103, 0.6875], ["O", 0.6374, 0.2032, 0.6724], ["O", 0.3243, 0.138, 0.3335], ["B", 0.6361, 0.5832, 0.3099], ["O", 0.5578, 0.9782, 0.613], ["B", 0.7459, 0.2074, 0.6459], ["O", 0.9551, 0.0696, 0.3352], ["B", 0.0621, 0.8074, 0.7668], ["B", 0.6466, 0.3043, 0.7054], ["O", 0.2659, 0.8809, 0.2668], ["O", 0.7217, 0.4953, 0.824], ["B", 0.1168, 0.9215, 0.6963], ["O", 0.3054, 0.278, 0.2689], ["O", 0.6852, 0.2208, 0.4829], ["O", 0.6436, 0.2836, 0.3463], ["O", 0.6567, 0.8602, 0.5754], ["B", 0.203, 0.1266, 0.4303], ["Hf", 0.924, 0.8731, 0.455], ["O", 0.0938, 0.8236, 0.6635], ["B", 0.9946, 0.7007, 0.2254], ["B", 0.2772, 0.3709, 0.2916], ["B", 0.2745, 0.4209, 0.631], ["O", 0.7725, 0.6996, 0.6], ["O", 0.8484, 0.6245, 0.5333], ["O", 0.778, 0.7724, 0.8528], ["B", 0.8595, 0.0628, 0.6593], ["O", 0.5241, 0.581, 0.68], ["Hf", 0.3717, 0.9893, 0.3227], ["O", 0.5687, 0.3601, 0.696], ["O", 0.8841, 0.4213, 0.4479], ["O", 0.4806, 0.5743, 0.3994], ["O", 0.1031, 0.6806, 0.2263], ["Hf", 0.4188, 0.2603, 0.644], ["O", 0.0623, 0.074, 0.4315], ["B", 0.1504, 0.0886, 0.5597], ["B", 0.7608, 0.9, 0.5425], ["O", 0.9537, 0.1385, 0.7665], ["O", 0.1347, 0.3636, 0.762], ["B", 0.7721, 0.5407, 0.2543], ["B", 0.0868, 0.2358, 0.7778], ["N", 0.4884, 0.7783, 0.3642], ["O", 0.2048, 0.0963, 0.8716], ["O", 0.2598, 0.4668, 0.2723], ["O", 0.075, 0.6087, 0.6673], ["O", 0.312, 0.4676, 0.5844], ["O", 0.9836, 0.2816, 0.5765], ["O", 0.8711, 0.5849, 0.2208], ["B", 0.8117, 0.7131, 0.5516], ["N", 0.3004, 0.8346, 0.3723], ["B", 0.5909, 0.2321, 0.5092], ["B", 0.5226, 0.3784, 0.554], ["O", 0.3388, 0.8711, 0.4874], ["O", 0.8216, 0.9966, 0.4447], ["B", 0.2167, 0.7493, 0.2543], ["Hf", 0.689, 0.5782, 0.6533], ["B", 0.9447, 0.5354, 0.6865], ["O", 0.2804, 0.3352, 0.3415], ["O", 0.2856, 0.7996, 0.6477], ["O", 0.8909, 0.4321, 0.8082], ["O", 0.2858, 0.2619, 0.4356], ["B", 0.3619, 0.4681, 0.5384], ["N", 0.9751, 0.0992, 0.6283], ["Hf", 0.0336, 0.4879, 0.3818], ["O", 0.8112, 0.0375, 0.5294], ["B", 0.4464, 0.9715, 0.5101], ["O", 0.5724, 0.6088, 0.7661], ["B", 0.347, 0.7365, 0.3754], ["B", 0.7484, 0.2686, 0.3543], ["Hf", 0.9415, 0.1582, 0.3952], ["B", 0.358, 0.1269, 0.5355], ["N", 0.295, 0.4985, 0.4977], ["N", 0.8192, 0.8249, 0.5235], ["O", 0.2222, 0.0596, 0.5262], ["B", 0.8841, 0.3124, 0.5705], ["O", 0.7825, 0.2808, 0.6042], ["O", 0.9106, 0.0097, 0.8392], ["B", 0.5841, 0.927, 0.5721], ["O", 0.1852, 0.8845, 0.883], ["Hf", 0.2129, 0.8513, 0.4364], ["B", 0.8089, 0.86, 0.7144], ["O", 0.2437, 0.0338, 0.4239], ["O", 0.0916, 0.4997, 0.3125], ["O", 0.1476, 0.0434, 0.6064], ["Hf", 0.2988, 0.4385, 0.4204], ["O", 0.2842, 0.3137, 0.6497], ["Hf", 0.1695, 0.5156, 0.7217], ["B", 0.3074, 0.2361, 0.3173], ["B", 0.651, 0.3851, 0.3158], ["O", 0.8038, 0.1425, 0.6664], ["B", 0.0103, 0.1799, 0.584], ["O", 0.7872, 0.7339, 0.7077], ["O", 0.2131, 0.4725, 0.6589], ["Hf", 0.4495, 0.9653, 0.6694], ["B", 0.8894, 0.892, 0.8629], ["O", 0.0949, 0.3506, 0.4064], ["B", 0.5846, 0.9104, 0.3444], ["O", 0.5391, 0.9387, 0.5275], ["B", 0.8973, 0.0179, 0.7905], ["N", 0.8857, 0.5152, 0.8914], ["B", 0.2045, 0.5467, 0.2857], ["N", 0.462, 0.1056, 0.5173], ["O", 0.1584, 0.9144, 0.7439], ["B", 0.2026, 0.2025, 0.8496], ["O", 0.8329, 0.5284, 0.6716], ["O", 0.7205, 0.411, 0.273], ["O", 0.261, 0.5995, 0.3889], ["O", 0.3662, 0.0792, 0.6697], ["O", 0.5701, 0.4243, 0.6045], ["O", 0.8042, 0.9218, 0.2719], ["O", 0.5908, 0.4559, 0.3308], ["B", 0.8278, 0.3061, 0.48], ["O", 0.0441, 0.8052, 0.4798], ["Hf", 0.7622, 0.6794, 0.7911], ["B", 0.8501, 0.4018, 0.7625], ["O", 0.8979, 0.5593, 0.3572], ["O", 0.6091, 0.3528, 0.5249], ["O", 0.2773, 0.6782, 0.2696], ["O", 0.7229, 0.9564, 0.347], ["O", 0.7262, 0.6222, 0.2719], ["B", 0.1264, 0.9624, 0.8822], ["O", 0.1403, 0.5942, 0.5251], ["B", 0.8778, 0.6471, 0.3794], ["O", 0.7207, 0.3288, 0.7466], ["N", 0.9511, 0.7065, 0.7816], ["B", 0.8414, 0.4816, 0.8456], ["O", 0.8307, 0.8965, 0.7644], ["O", 0.5961, 0.6692, 0.3249], ["O", 0.9893, 0.901, 0.8924], ["O", 0.9522, 0.4543, 0.7246], ["B", 0.8297, 0.9814, 0.3163], ["B", 0.2158, 0.5478, 0.5125], ["O", 0.2443, 0.704, 0.75], ["H", 0.569, 0.1644, 0.2426], ["H", 0.8814, 0.9277, 0.2553], ["H", 0.4414, 0.1798, 0.2387], ["H", 0.0989, 0.8904, 0.2385], ["H", 0.6483, 0.4564, 0.8472], ["H", 0.8373, 0.5537, 0.9108], ["H", 0.1178, 0.7902, 0.8876], ["H", 0.2724, 0.3256, 0.9059]]}, "definitions": "The barrier for holes is the channel's valence edge less the insulator's, and that for electrons is the insulator's conduction edge less the channel's. By our own rule, the glass's valence edge passes over one filled level for every 20 anions, which in oxides usually puts it 0.2 to 0.7 eV under the highest, and with nitrogen can put it further. Its conduction edge passes over up to as many empty levels that are spread over fewer than ten atoms.", "run_times": ["r²SCAN and HSE06 on the channel in our DFT code, 2 runs (3 to 12 atoms): 24 to 45 s each on 16 vCPUs (AMD EPYC, Intel Xeon).", "melt, quench and vibrations of the glass with PET-MAD, 6 runs (126 atoms): 2,631 to 3,437 s each on 4 vCPUs (AMD EPYC).", "r²SCAN relaxation of the glass in our DFT code, 6 runs (126 atoms): 269 to 983 s each on 16 vCPUs (AMD EPYC, Intel Xeon).", "levels of the glass in our DFT code, once with HSE06 and twice with dielectric-dependent PBE0, 6 runs (126 atoms): 377 to 813 s each on 16 vCPUs (AMD EPYC, Intel Xeon).", "melt and quench of the film with PET-MAD, 16 runs (163 atoms): 1,675 to 3,183 s each on 4 vCPUs (AMD EPYC, Intel Xeon).", "relaxation of the sheet on the film with PET-MAD and D3, 16 runs (199 atoms): 659 to 969 s each on 4 vCPUs (AMD EPYC).", "r²SCAN+rVV10 relaxation of the stack in our DFT code, 15 runs (199 atoms): 101 to 188 s each on 16 vCPUs (AMD EPYC).", "r²SCAN+rVV10 relaxation of the stack in our DFT code, with no result as it stopped with an error, 2 runs: 272 to 285 s each on 16 vCPUs (AMD EPYC)."]}